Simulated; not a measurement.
{"formula": "Ni2Pd3O8", "space_group": "C2/m", "property": "relaxed structure and formation energy", "method": {"name": "r²SCAN+U (U = 2.4 eV on Ni)", "program": "dft", "known_error": "On oxides and halides with a U in our tests, it missed measured formation enthalpies by 0.03 eV per atom and volumes by 1% on average. Its competing phases and elements may have used one too. Put on one zero, their energies agreed within 0.13 meV per atom in nine of ten, but about one magnetic run in fifty ended in another state."}, "notes": ["A learned potential took the relaxation's first steps, and DFT finished it. No distortion of lower symmetry was looked for, except any that an order of spins or orbitals brings, so the crystal may be unstable against one.", "The hull is built from a list of measured and predicted phases of these elements, in the same method. Most of those were relaxed by a learned potential and then loosely by DFT, which in a few left the potential's cell as it was.", "The energies of the metals with a U, and of O₂, F₂ and Cl₂, each have a shift that is fitted to measured formation enthalpies.", "A label such as Pd1 counts that element's sites, in the structure's order.", "The formation energy is relative to Ni's fitted energy, fcc Pd (ferromagnetic in r²SCAN, unlike the real metal; the moments lower that metal by about 10 meV per Pd atom) and O₂'s fitted energy.", "Our list of phases has no other structure of this formula, so none was compared.", "In our tests on oxides of divalent Mn or Ni, the gap in r²SCAN with a U was mostly too narrow, by up to 1.8 eV.", "r²SCAN+U can choose the wrong magnetic order, or give one to a crystal that really has none."], "structure": {"cell": {"a": 9.408, "b": 5.925, "c": 5.149, "beta": 97.36}, "sites": [["Ni", "4i", 0.2945, 0, 0.9416], ["Pd", "2a", 0, 0, 0], ["Pd", "4h", 0, 0.2526, 0.5], ["O", "4i", 0.1095, 0, 0.3547], ["O", "4i", 0.3865, 0, 0.6247], ["O", "8j", 0.1249, 0.2317, 0.8515]], "relaxed_in": "r²SCAN+U (U = 2.4 eV on Ni)", "before_relaxation": {"source": "a calculated one from the Alexandria database", "space_group": "C2/m", "cell": {"a": 9.558, "b": 6.014, "c": 5.237, "beta": 98.2}, "sites": [["Ni", "4i", 0.2954, 0, 0.9369], ["Pd", "2a", 0, 0, 0], ["Pd", "4h", 0, 0.2525, 0.5], ["O", "4i", 0.1089, 0, 0.3585], ["O", "4i", 0.3859, 0, 0.6205], ["O", "8j", 0.1249, 0.231, 0.8538]]}}, "values": {"formation_energy_eV_per_atom": -0.753, "energy_above_hull_meV_per_atom": 35, "band_gap_eV": 1.21, "gap_is_direct": false, "least_direct_gap_eV": 1.34, "density_g_per_cm3": 6.59, "volume_Å3_per_atom": 10.95, "magnetic_order": "antiferromagnetic", "kind_of_order_is_decided_in_this_method": true, "net_moment_μB_per_formula_unit": 0.0, "dimensions_of_bonding": 3, "is_polar": false, "nearest_neighbours_Å": {"Ni–O": 1.94, "Pd–O": 1.97}, "neighbours": {"Ni": "5 O (1 at 1.94, 2 at 2.01 and 2 at 2.11 Å) [NiO₅ square pyramid]", "Pd1": "6 O (2 at 1.98 and 4 at 2.02 Å) [PdO₆ octahedron, angles 85 to 95°]", "Pd2": "6 O (2 at 1.97, 2 at 2.01 and 2 at 2.03 Å) [PdO₆ octahedron, angles 84 to 96°]", "O1": "3 Pd (1 at 1.98 and 2 at 2.01 Å)", "O2": "1 Ni at 1.94 Å and 2 Pd at 1.97 Å", "O3": "2 Ni at 2.01 and 2.11 Å and 2 Pd at 2.02 and 2.03 Å"}, "shortest_distances_of_other_pairs_Å": {"Ni–Pd": 2.82, "Pd–Pd": 2.93, "Ni–Ni": 3.16}, "lowest_mixture_of_other_formulas": [{"formula": "NiPdO3", "space_group": "R-3", "share_of_atoms": 0.769, "formation_energy_eV_per_atom": -0.86, "structure_is_by_analogy": true}, {"formula": "PdO2", "space_group": "Pnnm", "share_of_atoms": 0.231, "formation_energy_eV_per_atom": -0.547, "structure_is_by_analogy": true}], "energy_above_that_mixture_meV_per_atom": 35}, "notes_on_the_results": {"notes": ["Through its 5 O, Ni shares edges with 2 Ni and 1 Pd, and corners with 8 Pd. Through its 6 O, Pd1 shares edges with 2 Ni and 4 Pd, and corners with 4 Ni. Through its 6 O, Pd2 shares edges with 4 Pd, and corners with 6 Ni.", "The relaxed crystal is itself among the listed phases, one from Alexandria.", "Occupations of the d shells' natural orbitals, out of 1 for each spin, with U = 2.4 eV on Ni: Ni, majority 1.00, 0.99 × 4 and minority 0.99 × 2, 0.98, 0.16, 0.14.", "The band gap is indirect, from the zone-boundary point k = (1, 0, 0) to a point near k = (1, 0.32, −0.5). The least direct gap lies at a point near k = (1, 0.14, −0.5). Here k is in the reciprocal axes of the conventional cell."]}, "run_times": {"relaxation_and_ground_state": ["The learned potential PET-OMat, first guess at the structure, which DFT may not use (13 atoms): 10 s on 4 vCPUs (Intel Xeon).", "r²SCAN+U single point, 9 runs: from 7 s (13 atoms, 64 k-points, light settings) to 32 s (26 atoms, 32 k-points, spin-polarised, light settings) on 4 vCPUs (AMD EPYC), summing to 2.9 min.", "r²SCAN+U single point, 8 runs (spin-polarised): from 9 s (26 atoms, 36 k-points, light settings) to 24 s (13 atoms, 288 k-points) on 16 vCPUs (AMD EPYC), summing to 1.7 min.", "r²SCAN+U relaxation, 2 runs (13 atoms, spin-polarised): 11 s (64 k-points, 6 steps) and 32 s (288 k-points, 5 steps) on 16 vCPUs (AMD EPYC).", "r²SCAN+U single point with band energies, 3 runs (13 atoms, 288 k-points, spin-polarised): from 26 s (bands at 46 k-points) to 37 s (bands at 145 k-points) on 16 vCPUs (AMD EPYC), summing to 90 s.", "Together these used 75 vCPU-minutes."]}}